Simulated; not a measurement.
{"formula": "Sr3In2Sn3", "space_group": "Cmcm", "property": "Mössbauer parameters", "of": {"nucleus": "119Sn"}, "method": {"name": "r²SCAN", "program": "dft", "known_error": "In our tests its isomer shifts missed 27 measured ones by 0.12 mm/s on average, and its splittings were typically a quarter off, and too large for tin(II)."}, "notes": ["The parameters are for atoms at rest. Velocities are for the γ ray of 23.87 keV. The splitting has the sign of eQVzz, for the excited level's tabulated quadrupole moment Q of −132 mb (Stone, IAEA, INDC(NDS)-0833, 2021). A site's number counts its element's sites in the structure's order.", "The isomer shift is against CaSnO₃ or SnO₂, from the density at the nucleus by a straight line that is fitted to the measured shifts of 27 sites. How well it ranks similar crystals hasn't been tested.", "Spin–orbit coupling is left out, which can move the gradients at and beside In and Sn. In our tests it moved some heavy elements' by next to nothing, and Bi's in Bi₂Se₃ by over half."], "structure": {"cell": {"a": 4.883, "b": 12.62, "c": 16.504}, "sites": [["Sr", "4c", 0, 0.1621, 0.25], ["Sr", "8f", 0, 0.4343, 0.1104], ["In", "8f", 0, 0.2599, 0.5985], ["Sn", "4c", 0, 0.8727, 0.25], ["Sn", "8f", 0, 0.1213, 0.0487]], "relaxed_in": "r²SCAN", "starting_structure": "a calculated one from the Alexandria database"}, "values": {"sites": {"Sn1": {"isomer_shift_mm_per_s": 2.03, "quadrupole_splitting_mm_per_s": 1.84, "Vzz_1e21_V_per_m2": -22.1, "asymmetry": 0.08, "Vzz_axis": "along a"}, "Sn2": {"isomer_shift_mm_per_s": 2.18, "quadrupole_splitting_mm_per_s": 0.53, "Vzz_1e21_V_per_m2": -6.07, "asymmetry": 0.52, "Vzz_axis": "towards a neighbouring In"}}, "mean_isomer_shift_mm_per_s": 2.13}, "ground_state": {"method": "r²SCAN", "program": "dft", "energy_above_hull_meV_per_atom": 56, "magnetic_order": "none"}, "notes_on_the_results": {"notes": ["By Löwdin's projections, Sn1's valence shell holds 1.33 s and 3.01 p electrons, of which the p orbital along the axis of Vzz holds 1.20 electrons, and the two across it 0.90 each on average; Sn2's valence shell holds 1.36 s and 2.81 p electrons, of which the p orbital along the axis of Vzz holds 0.98 electrons, and the two across it 0.92 each on average. These counts move charge from anions to cations, so they compare only between sites with like neighbours, and to about 0.03 electron. In our tests such counts followed large changes of a gradient, but not always those of about 10%. In a few test crystals an s electron was worth about +3.6 mm/s of shift, and a p electron −0.4."]}, "run_times": {"this_property": ["r²SCAN single point with electric field gradients, 2 runs (16 atoms): 19 s (160 k-points) and 24 s (450 k-points) on 16 vCPUs.", "r²SCAN single point (16 atoms, 160 k-points): 44 s on 16 vCPUs (Intel Xeon).", "Together these used 23 vCPU-minutes."]}}